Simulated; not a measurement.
{"formula": "Sr16Ru15O48", "space_group": "P-1", "property": "relaxed structure and formation energy", "method": {"name": "r²SCAN", "program": "dft", "known_error": "On oxides and halides in our tests, it missed measured formation enthalpies by 0.07 eV per atom and volumes by 1% on average. Its competing phases and elements may have used any of our builds. Put on one zero, their energies agreed within 0.13 meV per atom in nine of ten, but about one magnetic run in fifty ended in another state."}, "notes": ["The hull is built from a list of measured and predicted phases of these elements, in the same method. Most of those were relaxed by a learned potential and then loosely by DFT, which in a few left the potential's cell as it was.", "In our tests the cohesive energies of 22 transition metals missed by 0.4 eV per atom on average, and a compound carries its elements' errors in proportion.", "The states at the Fermi level are averaged over about 0.1 eV.", "A label such as Sr1 counts that element's sites, in the structure's order.", "The formation energy is relative to fcc Sr (ferromagnetic in r²SCAN, unlike the real metal; the moments lower that metal by about 8 meV per Sr atom), hcp Ru and O₂ molecules.", "Without a U, r²SCAN can turn an insulating oxide or halide with moments into a metal.", "The calculation leaves out spin–orbit coupling, which is strong on Ru, and can change or remove the moments, and with them the order and any gap.", "r²SCAN can give a metal moments that are too large, or that the real one lacks, and can choose the wrong order."], "caution": "Some of these results are doubtful; see the notes after them.", "values": {"formation_energy_eV_per_atom": -2.05, "energy_above_hull_meV_per_atom": 12, "cohesive_energy_eV_per_atom": 5.34, "band_gap_eV": 0.0, "states_at_fermi_level_per_eV_per_atom": 0.18, "unenhanced_sommerfeld_coefficient_mJ_per_K2_per_mol_of_atoms": 0.43, "density_g_per_cm3": 6.31, "volume_Å3_per_atom": 12.28, "magnetic_order": "ferrimagnetic", "kind_of_order_is_decided_in_this_method": false, "net_moment_μB_per_formula_unit": 30.0, "dimensions_of_bonding": 3, "is_polar": false, "nearest_neighbours_Å": {"Ru–O": 1.83, "Sr–O": 2.47}, "neighbours": {"Sr1, Sr3 and Sr4": "10 O at 2.47 to 3.07 Å [2 more O at 3.16 to 3.22 Å]", "Sr2 and Sr6": "12 O at 2.50 to 3.18 Å [distorted SrO₁₂ cuboctahedron]", "Sr5, Sr7 and Sr8": "11 O at 2.50 to 3.13 Å [1 more O at 3.35 to 3.37 Å]", "Ru1, Ru2, Ru3, Ru4, Ru5, Ru7, Ru9, Ru10 and Ru11": "6 O at 1.83 to 2.03 Å [RuO₆ octahedron, angles 88 to 94°]", "Ru6": "6 O (2 at 1.88, 2 at 1.99 and 2 at 2.01 Å) [RuO₆ octahedron]", "Ru8": "6 O at 1.97 to 2.05 Å [RuO₆ octahedron, angles 87 to 93°]", "O1, O2, O3, O16 and O21": "2 Ru at 1.95 to 2.05 Å (160 to 164° apart) and 4 Sr at 2.50 to 3.11 Å", "O4, O7, O8, O12, O15 and O17": "2 Ru at 1.96 to 2.01 Å (156 to 161° apart) and 3 Sr at 2.47 to 3.10 Å", "O5, O10, O22 and O24": "2 Ru at 1.95 to 2.03 Å (159 to 164° apart) and 4 Sr (2 at 2.52 to 2.63 and 2 at 2.94 to 3.08 Å)", "O6, O11 and O18": "2 Ru at 1.98 to 2.00 Å (161 to 162° apart) and 3 Sr at 2.51 to 2.77 Å", "O9, O20 and O23": "1 Ru at 1.83 to 1.88 Å and 4 Sr at 2.50 to 2.73 Å", "O13, O14 and O19": "2 Ru at 1.98 to 2.00 Å (162° apart) and 4 Sr (3 at 2.51 to 2.80 and 1 at 3.13 to 3.18 Å)"}, "shortest_distances_of_other_pairs_Å": {"Sr–Ru": 3.29, "Sr–Sr": 3.64, "Ru–Ru": 3.87}, "lowest_mixture_of_other_formulas": [{"formula": "SrRuO3", "space_group": "Pnma", "share_of_atoms": 0.696, "formation_energy_eV_per_atom": -2.052, "structure_is_from": "the Materials Project"}, {"formula": "Sr5Ru4O15", "space_group": "P-3c1", "share_of_atoms": 0.304, "formation_energy_eV_per_atom": -2.084, "structure_is_by_analogy": true}], "energy_above_that_mixture_meV_per_atom": 12}, "structure": {"cell": {"a": 7.85, "b": 7.846, "c": 15.747, "alpha": 89.88, "beta": 90.1, "gamma": 89.65}, "sites": [["Sr", "2i", 0.2609, 0.2411, 0.1261], ["Sr", "2i", 0.2389, 0.7639, 0.8729], ["Sr", "2i", 0.2353, 0.2611, 0.8744], ["Sr", "2i", 0.2589, 0.7389, 0.125], ["Sr", "2i", 0.2687, 0.7291, 0.6157], ["Sr", "2i", 0.2593, 0.74, 0.3845], ["Sr", "2i", 0.2712, 0.264, 0.616], ["Sr", "2i", 0.2625, 0.2676, 0.3842], ["Ru", "1a", 0, 0, 0], ["Ru", "1b", 0, 0, 0.5], ["Ru", "1c", 0, 0.5, 0], ["Ru", "1d", 0.5, 0, 0], ["Ru", "1e", 0.5, 0.5, 0], ["Ru", "1f", 0.5, 0, 0.5], ["Ru", "1g", 0, 0.5, 0.5], ["Ru", "2i", -0.0003, 0.0028, 0.7459], ["Ru", "2i", -0.0002, 0.4975, 0.2517], ["Ru", "2i", 0.4999, 0.5008, 0.7503], ["Ru", "2i", 0.5003, 0.998, 0.2505], ["O", "2i", -0.0211, 0.4711, 0.1256], ["O", "2i", -0.0135, 0.4598, 0.6268], ["O", "2i", 0.0254, 0.0287, 0.1258], ["O", "2i", 0.0306, 0.0449, 0.6235], ["O", "2i", 0.0059, 0.7546, 0.5224], ["O", "2i", 0.0301, 0.7496, 0.0135], ["O", "2i", 0.0356, 0.7513, 0.7331], ["O", "2i", 0.0313, 0.7483, 0.2331], ["O", "2i", 0.238, 0.495, 0.504], ["O", "2i", 0.2485, 0.0046, 0.4817], ["O", "2i", 0.2496, 0.0299, 0.9862], ["O", "2i", 0.2489, 0.0339, 0.2663], ["O", "2i", 0.2508, 0.4689, 0.012], ["O", "2i", 0.2493, 0.4653, 0.2394], ["O", "2i", 0.2494, 0.0313, 0.7658], ["O", "2i", 0.2495, 0.4657, 0.7427], ["O", "2i", 0.4644, 0.7511, 0.2597], ["O", "2i", 0.4688, 0.7494, 0.9862], ["O", "2i", 0.4686, 0.7509, 0.7622], ["O", "2i", 0.4968, 0.7605, 0.4952], ["O", "2i", 0.4646, 0.9838, 0.626], ["O", "2i", 0.4696, 0.9793, 0.1255], ["O", "2i", 0.5114, 0.5118, 0.6342], ["O", "2i", 0.5204, 0.5274, 0.1229]], "relaxed_in": "r²SCAN", "before_relaxation": {"source": "a calculated one from the Materials Project", "space_group": "P-1", "cell": {"a": 7.895, "b": 7.9, "c": 16.143, "alpha": 90.05, "beta": 90.04, "gamma": 90.03}, "sites": [["Sr", "2i", 0.2492, 0.2483, 0.1263], ["Sr", "2i", 0.249, 0.7499, 0.874], ["Sr", "2i", 0.2496, 0.2506, 0.8744], ["Sr", "2i", 0.25, 0.7492, 0.1259], ["Sr", "2i", 0.2628, 0.7321, 0.6169], ["Sr", "2i", 0.2644, 0.7281, 0.3837], ["Sr", "2i", 0.2709, 0.2626, 0.6158], ["Sr", "2i", 0.2751, 0.2641, 0.3833], ["Ru", "1a", 0, 0, 0], ["Ru", "1b", 0, 0, 0.5], ["Ru", "1c", 0, 0.5, 0], ["Ru", "1d", 0.5, 0, 0], ["Ru", "1e", 0.5, 0.5, 0], ["Ru", "1f", 0.5, 0, 0.5], ["Ru", "1g", 0, 0.5, 0.5], ["Ru", "2i", 0.0001, 0.0001, 0.7462], ["Ru", "2i", 0, 0.5, 0.2516], ["Ru", "2i", 0.4997, 0.5001, 0.7502], ["Ru", "2i", 0.4999, 0.9995, 0.2507], ["O", "2i", 0.0001, 0.4993, 0.1253], ["O", "2i", 0.0042, 0.4973, 0.6243], ["O", "2i", 0.0072, 0.0016, 0.1255], ["O", "2i", 0.0164, 0.0009, 0.6238], ["O", "2i", 0.0376, 0.7518, 0.5002], ["O", "2i", 0.0457, 0.7502, 0.0003], ["O", "2i", 0.047, 0.7492, 0.7501], ["O", "2i", 0.0472, 0.7496, 0.2498], ["O", "2i", 0.2398, 0.4763, 0.4985], ["O", "2i", 0.2482, 0.0404, 0.4952], ["O", "2i", 0.25, 0.0458, 0.9975], ["O", "2i", 0.2498, 0.0476, 0.2539], ["O", "2i", 0.2499, 0.4535, 0.0001], ["O", "2i", 0.2503, 0.4546, 0.2494], ["O", "2i", 0.2506, 0.0465, 0.7532], ["O", "2i", 0.2507, 0.4547, 0.7522], ["O", "2i", 0.4543, 0.7498, 0.2499], ["O", "2i", 0.4536, 0.7502, 0.999], ["O", "2i", 0.4555, 0.75, 0.7528], ["O", "2i", 0.4741, 0.7597, 0.499], ["O", "2i", 0.4905, 0.9956, 0.6253], ["O", "2i", 0.4925, 0.9971, 0.1248], ["O", "2i", 0.498, 0.5012, 0.6337], ["O", "2i", 0.4991, 0.5018, 0.1221]]}}, "notes_on_the_results": {"notes": ["DFT reaches this structure both by itself and after a learned potential has taken the relaxation's first steps. No distortion of lower symmetry was looked for, except any that an order of spins or orbitals brings, so the crystal may be unstable against one.", "The crystal's relaxation moved far from the starting structure.", "Through its 10 to 12 O, each Sr shares faces with 3 to 6 Sr and 4 to 8 Ru, edges with 0 to 3 Sr and 0 to 4 Ru, and corners with 8 to 11 Sr. Through its 6 O, each Ru shares faces with 3 to 8 Sr, edges with 0 to 5 Sr, and corners with 4 to 6 Ru (Ru–O–Ru 156 to 164°).", "No other structure of this formula was found to lie lower.", "The magnetic order is undecided, since the lowest states are too close to rank with confidence."]}, "run_times": {"relaxation_and_ground_state": ["The learned potential PET-MAD, first guess at the structure, which DFT may not use (79 atoms): 40 s on 4 vCPUs (AMD EPYC).", "r²SCAN single point, 36 runs (spin-polarised): from 4 s (79 atoms, 8 k-points) to 11 s (79 atoms, 36 k-points, light settings) on one H100 GPU, summing to 4.1 min.", "r²SCAN single point (79 atoms, 36 k-points, light settings): 2.4 min on 4 vCPUs (Intel Xeon 6975P-C).", "r²SCAN single point, 76 runs (spin-polarised): from 45 s (79 atoms, 36 k-points, light settings) to 7.5 min (158 atoms, 18 k-points, light settings) on 16 vCPUs, summing to 2.5 h.", "r²SCAN relaxation, 3 runs (79 atoms, 50 k-points, spin-polarised): from 12 s (6 steps) to 21 s (8 steps) on one H100 GPU, summing to 48 s.", "r²SCAN relaxation, 3 runs (79 atoms, spin-polarised): from 1.9 min (16 k-points, 6 steps) to 7.5 min (100 k-points, 5 steps) on 16 vCPUs (AMD EPYC), summing to 16 min.", "r²SCAN single point with band energies, 2 runs (79 atoms, 100 k-points, spin-polarised): 14 s (bands at 52 k-points) and 19 s (bands at 142 k-points) on one H100 GPU.", "Together these used 44 vCPU-hours and 5.4 min of an H100."]}}